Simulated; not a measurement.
{"formula": "TlAlO2", "space_group": "Fd-3m", "property": "orbital make-up of the electronic states", "method": {"name": "r²SCAN, with Löwdin's projections of the states", "program": "our DFT code", "known_error": "In our tests on 61 crystals, our DFT code and VASP agreed within 0.05 eV on a centre and 1 point on a share nine times in ten, but another choice of orbitals often changes a share by 10 to 60% of itself, and typically moves a centre by 0.1 eV, or by 0.3 for an early metal's d and 0.7 for a metal's p."}, "notes": ["Our DFT code projects the states on free atoms' orbitals, made orthogonal by Löwdin's method, and our own script averages over energy, so counts and shares are approximate.", "A shell's centre is the mean energy of the middle 80% of its filled states, over all its element's atoms, and its marks are the means around their 10% and 90% points. Its count includes its share of the bonds, so a formally empty shell has one too.", "What a shell has below the lowest energy that is counted, as in the 2s bands of N, O and F, is left out, so its count can be short.", "Energies are from the valence-band top, and states are counted down to −12 eV, or −17 for Tl 6s. A shell may have gaps between its marks, so its centre is a mean and needn't be a level. Weight in a distant band can pull a mark far out, and the centre too.", "The shares of the highest filled and the lowest empty state are means over any states that are degenerate with them. Those within 0.3 eV can differ, since a flatter band nearby can outweigh that state.", "The rest of the states lies in shells that aren't named, such as most elements' outer s, or in no orbital, as between the atoms.", "These states are calculated without spin–orbit coupling, which would split Tl 6p.", "The remaining notes are on the crystal's structure and ground state.", "A real form can lie above another if it is made at high pressure or temperature. DFT can also misrank two forms, as r²SCAN puts rutile above anatase, and hcp Co above bcc.", "The gap in r²SCAN is typically 20 to 30% too narrow, by our tests.", "With spin–orbit coupling a gap in r²SCAN is usually too narrow, so it needn't be nearer the real one than the gap without."], "caution": "The crystal's structure or ground state is in some doubt; see the notes after the results.", "structure": {"origin_choice": 2, "cell": {"a": 7.997}, "sites": [["Tl", "8a", 0.125, 0.125, 0.125], ["Al", "8b", 0.375, 0.375, 0.375], ["O", "16d", 0.5, 0.5, 0.5]], "relaxed_in": "r²SCAN", "starting_structure": "a measured one from the Crystallography Open Database"}, "values": {"filled_shells": {"Tl 6s": {"electrons_per_atom": 1.7, "centre_eV": -3.99, "lower_mark_eV": -5.7, "upper_mark_eV": -1.2}, "Tl 6p": {"electrons_per_atom": 0.6, "centre_eV": -3.07, "lower_mark_eV": -5.4, "upper_mark_eV": -1.5}, "Al 3p": {"electrons_per_atom": 0.8, "centre_eV": -3.64, "lower_mark_eV": -5.6, "upper_mark_eV": -1.4}, "O 2p": {"electrons_per_atom": 5.2, "centre_eV": -1.96, "lower_mark_eV": -4.7, "upper_mark_eV": -0.4}}, "shares_within_0.3_eV_of_the_valence_band_top_percent": {"O 2p": 98, "the rest": 1}, "shares_within_0.3_eV_of_the_conduction_band_bottom_percent": {"Tl 6p": 79, "O 2p": 12, "Tl 6s": 2, "Al 3p": 1, "the rest": 7}, "shares_of_the_highest_filled_state_percent": {"O 2p": 99, "the rest": 1}, "shares_of_the_lowest_empty_state_percent": {"Tl 6p": 80, "O 2p": 12, "Al 3p": 1, "the rest": 7}}, "ground_state": {"method": "r²SCAN", "program": "our DFT code", "energy_above_hull_meV_per_atom": 58, "magnetic_order": "none"}, "notes_on_the_results": {"notes": ["The remaining notes are on the crystal's structure and ground state.", "Its volume ends 7% larger than in the measured structure from which it began, which is beyond the usual error.", "The crystal's relaxation began in space group R-3m with 8 atoms in the primitive cell, and ended within 0.03 Å of the higher symmetry of space group Fd-3m.", "The crystal lies 58 meV per atom above another structure of this formula, one from Alexandria in space group R32."]}, "run_times": {"this_property": ["Our DFT code, r²SCAN single point with density of states (8 atoms, 6×6×6 k-mesh, 12×12×12 k-mesh for the density of states): 7 s on 16 vCPUs (AMD EPYC)."]}}